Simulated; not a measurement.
{"formula": "PtCuAgAu", "space_group": "P4mm", "property": "Bader charges", "method": {"name": "r²SCAN, with Bader's analysis of the density", "program": "our DFT code", "known_error": "In our tests on over 100 crystals, our DFT code's and VASP's mean charges of an element differed by 0.01 e in the median, and by about 0.3 e at most, in perchlorates, where our DFT code's match a calculation with all the electrons."}, "notes": ["A Bader charge is not an oxidation state: in a salt it's usually smaller, and in an alloy it also counts how the atoms share the space.", "Our own script averages the atoms' charges, and gives any maximum of the density on a bond between two like atoms of a non-metal or metalloid to those atoms.", "Electrons between the atoms, as in an electride, count as an atom's unless the density has a maximum there.", "The values leave out spin–orbit coupling."], "structure": {"cell": {"a": 2.833, "c": 7.644}, "sites": [["Pt", "1a", 0, 0, 0], ["Cu", "1b", 0.5, 0.5, 0.2173], ["Ag", "1b", 0.5, 0.5, 0.7323], ["Au", "1a", 0, 0, 0.4518]], "relaxed_in": "r²SCAN", "starting_structure": "a calculated one from the Alexandria database"}, "values": {"mean_charges_e": {"Pt": -0.38, "Cu": 0.4, "Ag": 0.23, "Au": -0.25}, "mean_basin_volumes_Å3": {"Pt": 17.7, "Cu": 10.4, "Ag": 15.2, "Au": 18.1}}, "ground_state": {"method": "r²SCAN", "program": "our DFT code", "energy_above_hull_meV_per_atom": 40, "magnetic_order": "none"}, "run_times": {"this_property": ["Our DFT code, r²SCAN single point with Bader charges (4 atoms, 3,468 k-points): 41 s on 4 vCPUs (AMD EPYC)."]}}